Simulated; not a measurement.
{"formula": "HgTe", "space_group": "P3_221", "property": "point defect", "of": {"defect": "La on Hg's site"}, "method": {"name": "r²SCAN+rVV10 supercell at one k-point, searched from several starting structures in PBEsol, corrected for its size, and set against HSE06's band edges", "program": "VASP 6.6.1, with our DFT code for the band edges and the permittivity, and pydefect 0.10.1 for the correction", "known_error": "Twenty donors' levels were 0.15 eV from measured ones on average, but the seven deeper than 0.1 eV were 0.4 off and the worst 1.4; formation energies were 0.5 eV off for Schottky and Frenkel pairs, nearly all in halides, and a like calculation of neutral oxygen vacancies was 0.8 eV off."}, "notes": ["Charges from +1 to −1 were calculated, in a supercell of 54 atoms whose images lie 13.0 Å apart. There, at one mean-value k-point, away from Γ, VASP relaxed nine defect structures with PBEsol, and then, with r²SCAN+rVV10, the best at each charge that the defect held. A relaxation stops, often at its first step in the second functional, once it is predicted to gain under 4 meV more in the first or 8 meV in the second, and that gain is counted. One that runs out of steps may have up to 50 meV left. The size correction (after Kumagai and Oba) uses a static permittivity of 28 to 42 by axis.", "Where La has a partly filled d or f shell, its levels are less sure, since r²SCAN misplaces such a shell.", "The remaining notes are on the crystal's structure and ground state.", "Without spin–orbit coupling, a narrow gap in r²SCAN+rVV10 of a compound of Sb, Te, Hg or Tl can be too wide as well as too narrow."], "caution": "Some of these results are doubtful; see the notes after them.", "structure": {"cell": {"a": 4.558, "c": 10.284}, "sites": [["Hg", "3a", 0.3374, 0, "2/3"], ["Te", "3b", 0.4695, 0, "1/6"]], "relaxed_in": "r²SCAN+rVV10", "starting_structure": "a calculated one from the Materials Project"}, "values": {"host_band_gap_eV": 0.95, "stable_charges": [1, -1], "further_charges_may_be_stable": true, "transition_levels": [{"charges": "+1/-1", "above_valence_band_eV": 0.9, "below_conduction_band_eV": 0.05}], "formation_energy_with_fermi_level_at_valence_band_top_eV": {"+1": 0.65, "-1": 2.46}, "formation_energy_with_fermi_level_in_mid_gap_eV": 1.13, "growth_for_these_energies": {"favours_the_defect": "most", "chemical_potentials_from_elements_at_0_K_eV": {"La": -4.32, "Hg": 0.0}, "in_equilibrium_with": ["elemental Hg", "solid LaTe₂ from the Materials Project"]}}, "ground_state": {"method": "r²SCAN+rVV10", "program": "our DFT code", "energy_above_hull_meV_per_atom": 9, "magnetic_order": "none"}, "notes_on_the_results": {"notes": ["Aligned by the mean electrostatic potential, HSE06's valence-band top lies 0.18 eV below r²SCAN+rVV10's, and its conduction-band bottom 0.11 eV above r²SCAN+rVV10's, whose gap is 0.66 eV with the supercell's settings. These values leave out spin–orbit coupling, which narrows the ground state's gap by 0.04 eV. Unless it is said below, a deep level stays put while those edges move, so its depth changes by that edge's shift.", "The level (+1/−1) takes more than one electron at once, but there the charge 0 lies 0.05 eV higher by a hydrogen-like estimate, so near that a negative U isn't shown.", "At a charge of +1, it has 6 Te at 3.06 to 3.51 Å, where Hg had 4 Te at 2.73 to 3.19 Å, and lies 0.7 Å off the site. At a charge of −1, it has 6 Te at 3.02 to 3.58 Å and 1 Hg at 3.66 Å, where Hg had 4 Te at 2.73 to 3.19 Å, and lies 0.8 Å off the site.", "The level (+1/−1) lies so near the conduction-band bottom that the charge −1 may not be stable. This La has its usual valence at a charge of +1, so at −1 the last electrons may be trapped on the host's atoms beside it. Only the nearest neighbours are listed, so longer bonds may be left out.", "The remaining notes are on the crystal's structure and ground state.", "The crystal lies 9 meV per atom above another structure of this formula, a measured one (COD 1537778) in space group F-43m."]}, "run_times": {"this_property": ["Our DFT code, r²SCAN single point, 2 runs (6 atoms): 9 s (75 k-points) and 18 s (243 k-points) on 4 vCPUs (Intel Xeon Platinum 8488C).", "Our DFT code, r²SCAN single point with band energies, 3 runs (6 atoms, 144 k-points): from 12 s (bands at 18 k-points) to 29 s (bands at 113 k-points) on 4 vCPUs, summing to 59 s.", "Our DFT code, HSE06 single point with band energies (6 atoms, 108 k-points, bands at 4 k-points): 56 s on 16 vCPUs (AMD EPYC).", "Our DFT code, r²SCAN DFPT Γ-point phonons, permittivity and Born charges with their ground state (6 atoms, 144 k-points, 576-point k-mesh for the density and further k-points of its own for the field's response): 76 s on 16 vCPUs (AMD EPYC).", "pydefect, finite-size charge corrections, 8 runs: 2 to 3 s each on 4 vCPUs (AMD EPYC), summing to 18 s.", "Its runs, timed or not, include those on the perfect crystal, and any on an element, but not those behind its hull of competing phases."]}}